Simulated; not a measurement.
{"material": "amorphous Sn₇₉In₂₁ oxide", "family": "amorphous oxide semiconductors", "design": {"base": "Sn", "second": "In", "second_percent": 21, "third": null, "third_percent": 0, "fourth": null, "fourth_percent": 0}, "nominal_atomic_percent": {"In": 7.25, "O": 65.46, "Sn": 27.29}, "method": "One cell of this glass, which learned potentials quenched from the melt and DFT then relaxed. One cell's values scatter about the glass's. Springs kept the hot anions from pairing. So fast a quench leaves more disorder than a real glass has, and the composition may really crystallise or unmix. VASP then calculated the cells in r²SCAN+rVV10 at one k-point, without spin. A cell counts as relaxed if no force is over 0.15 eV/Å. A learned potential proposes how the ions follow a strain or a field, and directions in which it slides are pinned. That can leave one cell's modulus a fifth too high. The moduli are Voigt's averages, an upper bound. Neighbours are counted within 1.32 times the cation's usual distance to its three nearest anions, and their means are over the cations. The mean bond length averages each kind of bond's median. The formation energy is from the elements' crystals and molecules, whose runs had their own cutoff and k-meshes, with no correction. The electrons' responses are plain r²SCAN's. ε∞ is from our DFT code, by perturbation theory on a 3×3×3 mesh, with the cells as VASP had relaxed them. The ions' part of κ is VASP's, with Born charges from a finite field at one k-point. The spectrum is VASP's, of independent electrons on a 3×3×3 mesh, with the empty bands raised by HSE06's shift. Tauc's line is fitted where α is 30,000 to 200,000 per cm, and no gap is given where it ends well below the cells' lowest transitions. The index is at 633 nm, from our DFT code's ε∞, with that spectrum's dispersion.", "check_against_measurements": {"summary": "Against measurements on dense films and bulk glasses of oxides and oxynitrides, this method's mean error, and its root-mean-square error in a change, were: density 1% low and 5% (45 cases); Young's modulus 18% low and 21% (29 cases); index 1% high and 3% (34 cases); dielectric constant κ 3% low and 37% (76 cases); Tauc gap 13% low and 23% (31 cases, and 1 with no value). Over amorphous materials of all sorts, they were 1% high and 2% for 50 bond lengths, and 1% high and 13% for 53 coordination numbers. No formation energy or thermal conductivity was compared. Those cases had ε∞ from VASP's finite field at one k-point, so the index and κ with our DFT code's ε∞ haven't been compared with measurements.", "properties": {"density": {"bar": "met", "least_change_taken_as_resolved": "12%"}, "Young's modulus": {"bar": "missed, with an error in a change of 21% (23% among films), against a bar of 11% and 64% for predicting no change", "least_change_taken_as_resolved": "26%"}, "refractive index": {"bar": "missed, with an error in a change of 4.1% among films, against a bar of 3.5% and 19% for predicting no change", "least_change_taken_as_resolved": "7%"}, "dielectric constant κ": {"bar": "missed, with an error in a change of 37% (45% among films), against a bar of 15% and 90% for predicting no change", "least_change_taken_as_resolved": "57%"}, "mean bond length": {"bar": "missed, with an error in a change of 2.7% among films, against a bar of 2% and 22% for predicting no change", "least_change_taken_as_resolved": "4%"}, "mean coordination number": {"bar": "missed, with an error in a change of 13% (15% among films), against a bar of 10% and 69% for predicting no change", "least_change_taken_as_resolved": "17%"}}}, "atoms_in_the_cell": {"In": 8, "O": 66, "Sn": 27}, "density_g_per_cm3": 6.781, "youngs_modulus_gpa": 135.59, "mean_coordination": 5.914, "mean_bond_length_angstrom": 2.09, "formation_energy_ev_per_atom": -1.747, "static_dielectric_constant": 16.604, "refractive_index": 2.19, "tauc_gap_ev": 2.075, "bulk_modulus_gpa": 111.856, "shear_modulus_gpa": 52.232, "electronic_dielectric_constant": 4.5, "hse06_gap_between_levels_at_gamma_ev": 1.936, "failures": [], "structure_from_the_learned_potential": {"cubic_cell_side_angstrom": 10.839, "positions_angstrom": {"In": [[0.015, 4.03, 9.486], [8.85, 4.881, 6.935], [3.551, 3.838, 3.56], [1.674, 5.99, 1.279], [2.627, 0.774, 3.454], [8.986, 5.833, 1.122], [2.127, 5.949, 6.162], [9.546, 0.467, 9.581]], "O": [[9.32, 5.832, 5.172], [5.541, 8.63, 6.419], [3.497, 9.086, 0.296], [1.494, 0.931, 7.401], [10.543, 9.508, 10.105], [10.221, 9.531, 4.806], [0.678, 7.093, 4.887], [6.343, 6.19, 6.533], [10.019, 3.296, 7.633], [8.235, 8.236, 9.556], [3.541, 5.753, 7.709], [6.575, 2.158, 0.494], [6.053, 9.437, 9.394], [0.588, 4.261, 0.664], [1.965, 10.001, 5.321], [9.013, 6.826, 7.605], [5.079, 0.037, 4.613], [9.059, 3.203, 10.771], [9.034, 4.337, 2.896], [5.243, 3.999, 9.863], [10.249, 1.521, 2.127], [3.258, 7.691, 5.326], [2.988, 2.092, 5.295], [4.247, 0.163, 7.316], [8.022, 3.365, 5.716], [8.382, 0.049, 0.46], [2.178, 10.523, 9.536], [8.003, 8.944, 6.72], [9.543, 0.145, 7.568], [5.559, 8.308, 3.801], [8.225, 8.055, 4.314], [7.47, 2.146, 2.977], [10.566, 6.51, 2.266], [9.875, 5.895, 10.024], [4.579, 4.278, 1.659], [10.494, 1.516, 5.571], [5.676, 6.576, 9.119], [0.468, 9.107, 2.361], [7.711, 10.448, 3.465], [6.347, 5.574, 3.6], [1.824, 3.398, 8.209], [3.897, 5.184, 5.112], [5.822, 7.552, 0.942], [1.9, 2.601, 2.983], [3.416, 8.575, 8.239], [5.468, 2.811, 4.328], [0.824, 4.41, 5.559], [3.182, 9.706, 3.131], [0.334, 1.793, 10.05], [7.333, 4.542, 8.292], [0.045, 8.655, 7.263], [4.306, 1.255, 9.743], [5.048, 3.04, 7.356], [8.528, 8.153, 1.428], [2.627, 2.797, 0.03], [1.782, 5.104, 3.18], [5.84, 10.128, 1.506], [1.279, 7.591, 10.527], [2.952, 7.312, 2.444], [1.8, 0.444, 1.371], [7.915, 1.753, 8.739], [3.374, 5.98, 10.736], [1.031, 6.377, 8.141], [6.991, 0.76, 6.048], [4.337, 1.514, 2.205], [7.22, 5.025, 0.444]], "Sn": [[3.656, 9.377, 6.354], [1.411, 9.592, 0.403], [9.312, 9.133, 2.973], [2.708, 6.914, 9.131], [8.539, 1.909, 1.352], [5.003, 1.658, 6.006], [8.613, 1.746, 6.797], [5.247, 6.657, 4.883], [7.278, 3.912, 3.954], [6.885, 9.585, 5.147], [4.497, 8.62, 2.035], [0.988, 2.324, 1.216], [1.164, 2.653, 6.389], [2.261, 1.663, 9.188], [4.556, 2.581, 0.481], [9.579, 7.787, 5.846], [10.718, 5.224, 3.835], [7.215, 9.135, 0.262], [7.287, 3.353, 9.84], [10.293, 7.659, 9.097], [0.251, 10.504, 6.394], [5.355, 5.711, 0.287], [5.353, 4.906, 7.85], [1.814, 8.371, 3.808], [6.884, 7.852, 8.036], [4.181, 10.104, 9.454], [6.013, 0.773, 2.95]]}}, "structure_relaxed_by_dft": {"cubic_cell_side_angstrom": 10.825, "positions_angstrom": {"In": [[0.018, 4.04, 9.463], [8.834, 4.872, 6.923], [3.541, 3.832, 3.555], [1.672, 5.988, 1.28], [2.614, 0.77, 3.444], [8.976, 5.829, 1.121], [2.121, 5.938, 6.157], [9.531, 0.466, 9.579]], "O": [[9.307, 5.814, 5.156], [5.543, 8.626, 6.417], [3.498, 9.075, 0.289], [1.499, 0.919, 7.388], [10.525, 9.495, 10.103], [10.206, 9.524, 4.799], [0.677, 7.085, 4.888], [6.335, 6.168, 6.506], [10.0, 3.284, 7.625], [8.231, 8.239, 9.539], [3.54, 5.749, 7.703], [6.559, 2.145, 0.506], [6.043, 9.426, 9.381], [0.566, 4.27, 0.672], [1.963, 9.982, 5.312], [8.994, 6.815, 7.595], [5.071, 0.029, 4.607], [9.048, 3.188, 10.75], [9.017, 4.307, 2.883], [5.232, 3.994, 9.849], [10.235, 1.506, 2.13], [3.26, 7.68, 5.32], [2.986, 2.085, 5.288], [4.249, 0.166, 7.312], [8.002, 3.357, 5.709], [8.364, 0.048, 0.474], [2.171, 10.514, 9.523], [8.005, 8.939, 6.707], [9.53, 0.138, 7.565], [5.555, 8.296, 3.79], [8.217, 8.034, 4.303], [7.448, 2.137, 2.981], [10.542, 6.516, 2.281], [9.861, 5.897, 10.014], [4.573, 4.28, 1.663], [10.477, 1.512, 5.556], [5.676, 6.575, 9.105], [0.481, 9.094, 2.36], [7.711, 10.431, 3.451], [6.336, 5.568, 3.574], [1.825, 3.398, 8.186], [3.883, 5.176, 5.106], [5.822, 7.544, 0.936], [1.877, 2.603, 2.992], [3.402, 8.571, 8.221], [5.455, 2.829, 4.339], [0.823, 4.394, 5.546], [3.187, 9.695, 3.12], [0.333, 1.799, 10.033], [7.324, 4.528, 8.28], [0.054, 8.639, 7.259], [4.298, 1.261, 9.739], [5.034, 3.037, 7.352], [8.517, 8.138, 1.424], [2.613, 2.809, 0.031], [1.779, 5.101, 3.176], [5.826, 10.119, 1.496], [1.283, 7.583, 10.516], [2.961, 7.291, 2.449], [1.793, 0.451, 1.367], [7.882, 1.737, 8.721], [3.373, 5.972, 10.723], [1.023, 6.35, 8.142], [6.991, 0.755, 6.027], [4.325, 1.522, 2.217], [7.217, 5.014, 0.437]], "Sn": [[3.658, 9.37, 6.34], [1.412, 9.58, 0.403], [9.306, 9.115, 2.966], [2.705, 6.908, 9.12], [8.527, 1.911, 1.361], [5.005, 1.657, 5.999], [8.605, 1.742, 6.791], [5.238, 6.641, 4.862], [7.258, 3.902, 3.949], [6.883, 9.573, 5.136], [4.492, 8.606, 2.026], [0.979, 2.333, 1.218], [1.178, 2.638, 6.365], [2.251, 1.668, 9.177], [4.541, 2.583, 0.486], [9.573, 7.768, 5.837], [10.701, 5.201, 3.826], [7.207, 9.125, 0.261], [7.27, 3.338, 9.827], [10.276, 7.656, 9.084], [0.25, 10.486, 6.385], [5.354, 5.703, 0.29], [5.349, 4.906, 7.84], [1.822, 8.354, 3.806], [6.882, 7.853, 8.026], [4.176, 10.102, 9.432], [6.003, 0.757, 2.935]]}}, "run_times": ["melt and quench on the learned potential PET-MAD-S 1.6 (104 atoms): 4,883 s on 16 vCPUs (Intel Xeon).", "r²SCAN response to a field in our DFT code, 4 runs (96 to 101 atoms): 27 to 35 s each on one H100."]}